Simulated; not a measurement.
{"step": "SiClF3* → SiF3* + Cl*", "face": "HfSi(210)", "about": "Part of a network of reactions for the thermal atomic layer deposition of HfSi on itself. The slab was cut from the crystal at rev-vdW-DF2's lattice (a = 6.878, b = 3.778, c = 5.234 Å), and is 6.0 Å thick, with its lowest 42% of atoms held and Si outermost. In rev-vdW-DF2 it had the lowest surface energy of 39 endings of 9 low-index faces that aren't polar, each in its smallest cell, at chemical potentials midway between those of the film's equilibria with its two neighbouring solids. In rev-vdW-DF2's tests of this slab with Cl, CO and an adatom, a finer k-mesh than the energies' moved an energy of adsorption by up to 0.004 eV (0.2%), a wider cell (where the site was the same) by 0.009 eV (0.5%), and more held layers by 0.07 eV (4.1%), where the percentages are of those energies' mean size.", "method": "Plane-wave PAW DFT in our DFT code. rev-vdW-DF2 made the structures and vibrations, from starts that learned potentials proposed, and r²SCAN+rVV10, optB88-vdW and RPBE are single points on those structures. optB88-vdW is close kin to rev-vdW-DF2, so their agreement shows little, and RPBE has no dispersion, so it binds large fragments too weakly. A star marks what is adsorbed. Each fragment is alone in its cell on a clean face, where a film that grows is crowded and rough. Energies are electronic, with no zero-point energy unless they say so. The slab is Hf24Si24, with its lowest 20 atoms held, in a cell of 1.07 nm² by 25 Å, with a dipole correction. Its k-mesh is 2×2 shifted for structures and 3×3 for energies, which are extrapolated from a Gaussian smearing of 0.2 eV. Each energy had a search for lower electronic states. rev-vdW-DF2's also tested for a magnet, and the other methods have spin only where it found one. Wavenumbers are with the slab held still, so by the reduced mass the stretch of a bond to one of its atoms is too low, by up to about half where that atom is much the lighter. Reactants and products are each at their lowest found, and apart, from runs that aren't among those timed here. For a metal complex that any cycle doses, a whole silane, H2, O2, O3 and N2O, that is only among the forms in which it lands from the gas. Free molecules and solids were relaxed in rev-vdW-DF2 too, in cells and meshes of their own, and each method has one cutoff for them and the slab. Atoms count as bonded within 1.22 times the sum of their covalent radii plus 0.1 Å, and hollows of different stacking aren't told apart.", "search": "The learned potential PET-MAD began 18 scans and 40 guesses with the bonds half made, and refined the lowest, which it also tried at 24 other places. Another learned potential climbed from 32 copies of the lowest tops. DFT tried 4 of the lowest paths, and a lower one may exist. Moves between sites and conformers are taken to be faster than the step. One calculator jumped between all these structures, which is the likely cause of any warning on its trajectory's energy.", "known_errors": ["Against 15 barriers of small molecules on Ru, Rh, Ir and NiAl, derived from measurements (three are those of functionals that match molecular beams, one of them RPBE), the mean absolute error was 0.41 eV (46% of the mean size) in rev-vdW-DF2, 0.50 (55%) in r²SCAN+rVV10, 0.35 (39%) in optB88-vdW and 0.16 (18%) in RPBE. On average rev-vdW-DF2 put the 7 from the gas 0.56 eV (77%) too low, the 5 splittings on the surface 0.29 eV (31%) too low and the 3 recombinations 0.28 eV (22%) too high. In rev-vdW-DF2, 29 differences between them of over 0.2 eV (0.87 on average) were 58% off, and 86% had the right sign. So rev-vdW-DF2 missed our pass mark (0.2 eV and 25%, with differences under 50% off and 85% right in sign). RPBE met it. Trends between faces are barely tested. No measured case had a halogen, a precursor or a large ligand, or was on Mo or a silicide.", "A random 162 steps were searched again on PET-MAD alone, about three times as hard and from another seed. In rev-vdW-DF2 its top was over 0.1 eV lower (about 14% of a typical barrier) in 24, and that much higher in 11. Only 10 of the lower ones were converged saddles that lead to the products, and those were at most 0.5 eV lower.", "As a test of the program alone, VASP made r²SCAN+rVV10 single points on the same structures for 1099 steps of smaller fragments without spin. Its barriers differed from our DFT code's by a mean 0.004 eV (0.6% of their mean size), and by at most 0.03."], "outcome": "The top is a saddle that was converged on DFT's forces, with a negative curvature along its mode. DFT relaxations from its two sides gave the structures before and after it. Those could stop at 0.05 eV/Å, so either may be a shelf and no true minimum.", "top_above_the_reactants_eV": {"rev-vdW-DF2": 0.17, "r²SCAN+rVV10": 0.22, "optB88-vdW": 0.2, "RPBE": 0.39, "range": "0.22 eV, 90% of their mean size (0.05 eV without RPBE)"}, "top_above_the_free_molecule_eV": {"rev-vdW-DF2": -0.28, "r²SCAN+rVV10": -0.34, "optB88-vdW": -0.34, "RPBE": 0.5, "range": "0.84 eV, 230% of their mean size (0.06 eV without RPBE)", "signs": "differ, but only by RPBE's"}, "reaction_energy_eV": {"rev-vdW-DF2": -1.45, "r²SCAN+rVV10": -1.32, "optB88-vdW": -1.47, "RPBE": -1.13, "range": "0.34 eV, 25% of their mean size (0.15 eV without RPBE)", "signs": "agree"}, "rates": {"about": "By transition-state theory, at kT/h over the highest in free energy of the top and the two sides, with no tunnelling, diffusion or count of equivalent paths. Where two fragments meet, a constant is per site, and is to be multiplied by both coverages. The adsorbate's atoms vibrate harmonically on a rigid slab, with imaginary modes and those under 50 cm⁻¹ raised to that, which understates the entropy of what is loosely bound.", "°C": [200, 300, 400], "forward": {"rev-vdW-DF2_zero_point_change_to_the_top_eV": -0.02, "rev-vdW-DF2_prefactor_over_the_top_at_300_°C_per_s": "1.1e+12", "log10_rate_constant_per_s": {"rev-vdW-DF2": [10.5, 10.8, 11.0], "r²SCAN+rVV10": [10.0, 10.4, 10.6], "optB88-vdW": [10.2, 10.5, 10.8], "RPBE": [8.1, 8.8, 9.3], "range": [2.4, 2.0, 1.7], "range_without_RPBE": [0.5, 0.4, 0.4]}}, "backward": {"rev-vdW-DF2_zero_point_change_to_the_top_eV": 0.03, "rev-vdW-DF2_prefactor_over_the_top_at_300_°C_per_s": "3.6e+12", "log10_rate_constant_per_s": {"rev-vdW-DF2": [-4.9, -1.9, 0.2], "r²SCAN+rVV10": [-4.1, -1.2, 0.8], "optB88-vdW": [-5.5, -2.3, -0.1], "RPBE": [-3.9, -1.0, 1.0], "range": [1.6, 1.3, 1.1], "range_without_RPBE": [1.4, 1.1, 0.9]}}, "from_the_gas": {"about": "Of an ideal gas that is trapped at every collision, and then either leaves or takes this step, on 15 sites a nm².", "collisions_per_site_and_s_at_10_Pa": [7400.0, 6700.0, 6200.0], "log10_chance_per_collision": {"rev-vdW-DF2": [-1.4, -1.7, -1.9], "r²SCAN+rVV10": [-0.8, -1.2, -1.5], "optB88-vdW": [-0.8, -1.2, -1.5], "RPBE": [-9.6, -8.5, -7.7], "range": [8.8, 7.3, 6.2], "range_without_RPBE": [0.6, 0.5, 0.4]}}}, "in_rev-vdW-DF2": {"apart": {"SiClF3*": "F to 1 Hf", "Cl*": "Cl to 1 Hf", "SiF3*": "F to 1 Hf (×2); Si to 2 Hf"}, "along_the_path": {"before": {"eV_against_the_top_on_the_structures_mesh": -0.16, "parting_Si2–Cl5_Å": 2.0, "bonded": "F to 1 Hf"}, "top": {"eV_against_the_top_on_the_structures_mesh": 0.0, "parting_Si2–Cl5_Å": 2.08, "bonded": "F to 1 Hf; Cl to 1 Hf"}, "after": {"eV_against_the_top_on_the_structures_mesh": -0.88, "parting_Si2–Cl5_Å": 4.37, "bonded": "F to 1 Hf; Si to 1 Hf and 1 Si; Cl to 2 Hf"}}, "at_the_top": {"bonds_to_the_slab_Å": {"F1–Hf(s)": [2.33], "Cl5–Hf(s)": [3.03]}, "own_bonds_Å": {"F1–Si2": 1.65, "Si2–F3": 1.6, "Si2–F4": 1.59, "Si2–Cl5": 2.08}, "bader_charge_e": -0.3, "bader_charges_e": {"F1": -0.88, "Si2": 3.03, "F3": -0.83, "F4": -0.86, "Cl5": -0.77}, "work_function_eV": {"clean": 4.4, "with_it": 4.71}, "d_band_centre_of_the_bonded_atoms_when_clean_eV": 1.42, "largest_move_of_a_slab_atom_Å": 0.07, "wavenumbers_cm-1": "74i 44 55 62 92 110 176 185 250 319 375 484 703 844 900", "structure_Å": "F1 0.00 0.00 1.94; Si2 -1.42 -0.49 2.63; F3 -0.83 -0.77 4.09; F4 -2.44 0.69 2.95; Cl5 -2.04 -2.42 2.19; Hf(s) 0.22 0.16 -0.37; Hf(s) -1.91 -2.42 -0.84"}}, "notes": ["SiClF3* is taken as it lands from the gas, with no full bond from its Si to the slab. A form with one may be much lower, and may be the one in which it lands on another face.", "In RPBE the reactant lies above the free molecule at this structure, so that method's rates here mean little."], "run_times": ["a search for a fragment's poses with the learned potential PET-MAD (53 atoms): 329 s on 16 vCPUs (Intel Xeon).", "a search for a step's saddles with the learned potential PET-MAD (53 atoms): 1,338 s on 16 vCPUs (AMD EPYC).", "rev-vdW-DF2 search for a saddle and its ends in our DFT code, with the learned potential PET-MAD choosing the steps, 2 runs (53 atoms): 388 to 1,483 s each on 16 vCPUs (AMD EPYC, Intel Xeon).", "rev-vdW-DF2 relaxation of a slab in our DFT code (48 atoms): 69 s on 16 vCPUs (Intel Xeon).", "rev-vdW-DF2 single point on a slab in our DFT code, with a search for lower electronic states, 3 runs (48 to 53 atoms): 46 to 692 s each on 16 vCPUs (AMD EPYC, Intel Xeon).", "r²SCAN+rVV10 single point on a slab in our DFT code, with a search for lower electronic states, 2 runs (48 to 53 atoms): 94 to 213 s each on 16 vCPUs (AMD EPYC, Intel Xeon).", "optB88-vdW single point on a slab in our DFT code, with a search for lower electronic states, 2 runs (48 to 53 atoms): 55 to 105 s each on 16 vCPUs (Intel Xeon).", "RPBE single point on a slab in our DFT code, with a search for lower electronic states, 2 runs (48 to 53 atoms): 33 to 96 s each on 16 vCPUs (AMD EPYC, Intel Xeon).", "searches for saddles and their ends with a learned potential, and not DFT (53 atoms): 26 s on one shared H100.", "rev-vdW-DF2 force constants of an adsorbate by finite differences in our DFT code (53 atoms): 481 s on 16 vCPUs (Intel Xeon)."]}